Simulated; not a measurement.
{"formula": "YCu3Mn4O12", "space_group": "Im-3", "property": "surface energy and work function", "of": {"face": "(1 1 0)", "terminations": ["2 O, with O at 0.30 Å beneath it as cut", "2 O, with O at 0.91 Å beneath it as cut"]}, "method": {"name": "r²SCAN on a slab", "program": "dft", "known_error": "In our r²SCAN tests on four faces of Fe and Ni, work functions were 0.25 to 1.0 eV too low, and Fe's mean surface energy matched measurement; other magnets' are untested."}, "notes": ["The slab was started in the crystal's magnetic order, and no other was tried at the face.", "The surface stress is rough: in our test on one face of a metal, it went from 0.8 to 1.9 N/m with the mesh and the thickness.", "The moments are sizes, for each element's outermost atoms, however deep those lie. Each is within a sphere whose radius is about 0.4 of its atom's shortest bond, so a change in that bond at the face changes the value by that alone.", "The cut breaks 10.8 Mn–O (1.91 Å), 8.1 Y–O (2.51 Å) and 2.7 Cu–O (1.95 Å) bonds per nm², besides 8.1 Cu–O (2.75 Å) contacts, for the two new faces together.", "The slab's two sides differ, so its energy and stress are their means, and any pair of numbers is in the order of the terminations.", "The slab's atoms weren't shaken in DFT, so any distortion that orders the orbitals at the face may have been missed. In our tests with a U on six faces whose ions have a choice of orbitals, shaking lowered two surface energies, by 12 and 23%.", "The slab is bare and stoichiometric. A learned potential (PET-OMat) chose its cut and starting positions, from which r²SCAN relaxed it, with its middle held. A reconstruction may have been missed, and no other thickness was tried.", "The remaining notes are on the crystal's structure and ground state.", "r²SCAN binds monovalent Cu in oxides too weakly against divalent Cu and the metal, by about 0.1 eV for each Cu atom in our test against measurement. So it makes Cu₂O unstable against CuO and Cu, though the real one is stable.", "Without a U, r²SCAN can turn an insulating oxide or halide with moments into a metal.", "r²SCAN can give a metal moments that are too large, or that the real one lacks, and can choose the wrong order."], "caution": "Some of these results are doubtful; see the notes after them.", "structure": {"cell": {"a": 7.233}, "sites": [["Y", "2a", 0, 0, 0], ["Cu", "6b", 0, 0.5, 0.5], ["Mn", "8c", 0.25, 0.25, 0.25], ["O", "24g", 0, 0.178, 0.2981]], "relaxed_in": "r²SCAN", "starting_structure": "a calculated one from the Materials Project", "slab": {"atoms": 40, "thickness_A": 10.2, "surface_cell": {"a": 6.26, "b": 6.26, "gamma": 109.5}}}, "values": {"mean_surface_energy_J_per_m2": 1.48, "work_function_eV": [5.89, 6.1], "mean_tensile_surface_stress_averaged_over_directions_N_per_m": 2.6, "outer_atoms_move_out_from_slab_middle_A": [{"O": -0.04}, {"O": -0.2}], "moment_within_spheres_of_topmost_atoms_μB": [{"Cu": 0.14, "Mn": 2.94}, {"Cu": {"least": 0.05, "greatest": 0.59}, "Mn": 2.89}], "their_moment_within_spheres_in_the_crystal_μB": [{"Cu": 0.61, "Mn": 2.71}, {"Cu": 0.61, "Mn": 2.71}]}, "ground_state": {"method": "r²SCAN", "program": "dft", "energy_above_hull_meV_per_atom": 4, "magnetic_order": "ferrimagnetic"}, "notes_on_the_results": {"notes": ["In r²SCAN+U (U = 1.7 eV on Mn) the crystal is a metal. Here it's relaxed and cut without the U, which our slabs keep only for closed shells, or for magnets with a clear gap. The slab's d or f electrons may still have settled in other orbitals than the crystal's, which isn't checked directly.", "The remaining notes are on the crystal's structure and ground state.", "The crystal's relaxation began in space group Immm with 20 atoms in the primitive cell, and ended within 0.03 Å of the higher symmetry of space group Im-3."]}, "run_times": {"this_property": ["The learned potential PET-OMat, first guess at the structure, which DFT may not use (20 atoms): 13 s on 4 vCPUs (AMD EPYC).", "The learned potential PET-OMat, screening and relaxations of candidate slabs, 4 runs: from 70 s (at most 96 atoms, 1 face) to 3.3 min (at most 140 atoms, 4 faces) on 16 vCPUs (AMD EPYC), summing to 8.8 min.", "r²SCAN relaxation in a fixed cell, 3 runs (spin-polarised, cell with vacuum): from 2.9 min (40 atoms, 36 k-points, 7 steps) to 12 min (80 atoms, 24 k-points, 12 steps) on 16 vCPUs (AMD EPYC), summing to 18 min.", "r²SCAN single point, 6 runs (spin-polarised): from 93 s (20 atoms, 1,053 k-points) to 11 min (80 atoms, 54 k-points, cell with vacuum) on 16 vCPUs (AMD EPYC), summing to 24 min.", "Together these used 14 vCPU-hours.", "These runs were for 3 cuts of its faces together."]}}